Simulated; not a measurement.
{"formula": "BiO(IO3)", "space_group": "Pca2_1", "property": "an insulator's quasiparticle gap, as photoemission measures it", "method": {"name": "G₀W₀, starting from the crystal as relaxed in r²SCAN+rVV10", "program": "dft", "settings": {"start": "HSE06"}, "as_run": ["G₀W₀ from HSE06, by the DFT code, on the structure that r²SCAN+rVV10 relaxed in the DFT code, with the screening's full dependence on frequency and without spin–orbit coupling or phonons."], "by_quantity": ["band gap, least direct gap: G₀W₀ from HSE06"], "in_general": "One step of many-body perturbation theory corrects a starting functional's band edges for screened exchange and correlation. Excitons, phonons and spin–orbit coupling, which usually lower absorption edges, are left out. Started from r²SCAN it averaged 0.1 eV above 24 simple solids' measured gaps, and started from HSE06 0.3, scattering by 0.2. From r²SCAN, shallow filled d levels left gaps too narrow, by 1.4 eV in CuCl and 0.5 in ZnO, probably partly because our basis is incomplete. The DFT code calculates the quasiparticle levels. Our own scripts extrapolate them in plane waves and k-points, interpolate the corrections onto the crystal's denser bands, and for heavy atoms may estimate spin–orbit coupling from its effect in r²SCAN."}, "notes": ["G₀W₀ from HSE06, by the DFT code, on the structure that r²SCAN+rVV10 relaxed in the DFT code, with the screening's full dependence on frequency and without spin–orbit coupling or phonons."], "caution": "Some of these results are doubtful; see the notes after them.", "values": {"band_gap_by_G₀W₀_from_HSE06_in_eV": 4.23, "least_direct_gap_by_G₀W₀_from_HSE06_in_eV": 4.46, "excess_of_the_least_direct_gap_over_the_band_gap_by_G₀W₀_from_HSE06_in_eV": 0.23}, "structure": {"cell": {"a": 5.621, "b": 11.016, "c": 5.702}, "sites": [["Bi", "4a", 0.016, 0.1102, 0], ["I", "4a", 0.0021, 0.368, 0.4776], ["O", "4a", 0.1177, 0.2189, 0.3859], ["O", "4a", 0.1531, 0.7017, 0.227], ["O", "4a", 0.2398, 0.001, 0.7359], ["O", "4a", 0.2418, 0.4315, 0.1342]], "relaxed_in": "r²SCAN+rVV10", "starting_structure": "a measured one from the Crystallography Open Database"}, "notes_on_the_results": {"notes": ["Band gap by G₀W₀: 4.23 eV, indirect, from the zone-boundary point k = (0.5, 0.5, 0) to the zone-boundary point k = (0, 0.5, 0). The least direct gap is 4.46 eV, at the zone-boundary point k = (0, 0.5, 0). Here k is in the reciprocal axes of the conventional cell.", "In HSE06, G₀W₀'s two edge states lie 3.56 eV apart. With bare exact exchange in place of HSE06's exchange and correlation they would lie 10.4 eV apart, so screening takes back 6.1 eV. The quasiparticles' weights Z are 0.79 at the top and 0.84 at the bottom.", "Convergence: 18 k-points, with the screening and the empty bands cut off at 100 eV, give an unconverged 3.86 eV. Extrapolating the mesh, from 8 and 18 points, changes that by −0.01 eV. Extrapolating the basis, by runs with harder PAW files and cutoffs of up to 260 eV on a coarser mesh, from r²SCAN, and by a remainder that is fitted to higher cutoffs in small cells, changes it by +0.38 eV. An edge lies between the mesh's points, where the correction is interpolated. The numerical error is about ±0.10 eV, mostly from the basis.", "Spin–orbit coupling narrows r²SCAN's gap by 0.23 eV."], "on_the_method": {"caveats": ["An edge lies between the mesh's points, where the correction is interpolated. The numerical error is about ±0.10 eV, mostly from the basis."], "uncertainty_of_the_calculation": {"band gap": "0.1 eV"}}}, "run_times": {"this_calculation": ["G₀W₀@HSE06 quasiparticle energies with their ground state, 2 runs (24 atoms, 914 bands, 100 eV screening cutoff): 39 s (8 k-points) and 92 s (18 k-points) on 16 vCPUs (AMD EPYC).", "G₀W₀@r²SCAN quasiparticle energies with their ground state, 3 runs (24 atoms, 2 k-points): from 15 s (914 bands, 100 eV screening cutoff) to 60 s (1,827 bands, 165 eV screening cutoff) on 4 vCPUs (AMD EPYC), summing to 1.8 min.", "G₀W₀@r²SCAN quasiparticle energies with their ground state (24 atoms, 2 k-points, 3,489 bands, 260 eV screening cutoff): 87 s on 16 vCPUs (Intel Xeon).", "r²SCAN+rVV10 single point with band energies (24 atoms, 24 k-points, bands at 7 k-points): 17 s on 4 vCPUs (AMD EPYC).", "r²SCAN single point (24 atoms, 24 k-points): 15 s on 4 vCPUs (AMD EPYC).", "r²SCAN single point (24 atoms, 120 k-points): 10 s on 16 vCPUs (AMD EPYC).", "r²SCAN single point with band energies, 3 runs (24 atoms, 24 k-points): from 13 s (bands at 48 k-points) to 21 s (bands at 61 k-points) on 16 vCPUs, summing to 54 s.", "r²SCAN single point with band energies (24 atoms, 24 k-points, bands at 4 k-points): 13 s on 4 vCPUs (AMD EPYC).", "r²SCAN+SOC single point with band energies (24 atoms, 24 k-points, with a search for the band edges over many further k-points): 33 s on 16 vCPUs (AMD EPYC).", "Together these used 94 vCPU-minutes."]}}